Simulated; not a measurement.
{"formula": "RbMnAs2O7", "space_group": "P-1", "property": "magnetic ground state among collinear orders", "method": {"name": "r²SCAN+U (U = 1.7 eV on Mn)", "program": "dft", "known_error": "On oxides and halides with a U in our tests, it told rightly whether a magnet has a net moment or is an antiferromagnet in 158 of 184, missed measured ordered moments by 0.3 μB on average, and gave an order to 10 of 11 that really have none. Its competing phases and elements may have used any of our builds. Put on one zero, their energies agreed within 0.13 meV per atom in nine of ten, but about one magnetic run in fifty ended in another state."}, "notes": ["The moments are spins alone, and a site's is that within a sphere whose radius is about 0.4 of its atom's shortest bond.", "In our tests on oxides, the gap in r²SCAN with a U missed measured ones by 0.5 eV on average, and was about as often too wide as too narrow."], "caution": "Some of these results are doubtful; see the notes after them.", "structure": {"cell": {"a": 6.286, "b": 6.361, "c": 8.724, "alpha": 96.4, "beta": 102.11, "gamma": 103.28}, "sites": [["Rb", "1a", 0, 0, 0], ["Rb", "1b", 0, 0, 0.5], ["Mn", "2i", 0.3825, 0.6883, 0.2281], ["As", "2i", 0.1695, 0.4739, 0.8079], ["As", "2i", 0.4883, 0.2421, 0.3341], ["O", "2i", 0.0934, 0.6843, 0.2737], ["O", "2i", 0.2272, 0.6277, 0.6558], ["O", "2i", 0.2142, 0.6463, 0.973], ["O", "2i", 0.3218, 0.2864, 0.81], ["O", "2i", 0.3288, 0.3778, 0.2226], ["O", "2i", 0.4297, 0.9976, 0.2188], ["O", "2i", 0.4522, 0.2397, 0.5155]], "relaxed_in": "r²SCAN+U (U = 1.7 eV on Mn)", "starting_structure": "a guess, made by putting other elements into another crystal's structure, and relaxing or resizing it with learned potentials"}, "values": {"magnetic_order": "antiferromagnetic", "kind_of_order_is_decided_in_this_method": true, "net_moment_μB_per_formula_unit": 0.0, "site_moments_μB": {"Mn": [3.36, -3.36]}, "list_of_orders": [{"order": "the ground state's order (spins opposed in all of the Mn–Mn pairs at 5.07 Å, all at 5.41 Å, all at 5.53 Å and all at 5.63 Å)", "energy_meV_per_magnetic_atom": -4.7}, {"order": "spins opposed in none of the Mn–Mn pairs at 5.07 Å, none at 5.41 Å, all at 5.53 Å and all at 5.63 Å", "energy_meV_per_magnetic_atom": -3.3}, {"order": "spins opposed in all of the Mn–Mn pairs at 5.07 Å, all at 5.41 Å, none at 5.53 Å and none at 5.63 Å", "energy_meV_per_magnetic_atom": -1.5}, {"order": "spins opposed in none of the Mn–Mn pairs at 5.07 Å, all at 5.41 Å, all at 5.53 Å and all at 5.63 Å", "energy_meV_per_magnetic_atom": -1.4}, {"order": "parallel spins", "energy_meV_per_magnetic_atom": 0}]}, "ground_state": {"method": "r²SCAN+U", "program": "dft", "energy_above_hull_meV_per_atom": 0}, "notes_on_the_results": {"notes": ["By their coarse meshes of k-points, the list's energies can be several meV off.", "Spins are opposed in all of the Mn–Mn pairs at 5.07 Å and in all at 5.41 Å. The spins form alternating (001) layers, 3.8 to 4.6 Å apart.", "This is the lowest state found from 16 collinear starts. The list's distances and energies, per Mn, are from rougher runs with fewer k-points, on the structure relaxed from parallel spins. With the full k-points, and relaxed only where that promised a gain, this state lies 4.7 meV per Mn below parallel spins. Relaxing this order promised next to no gain, so its structure is the one to which the parallel start relaxed. The list leaves out further states, from −0.9 up.", "The electrons with a U may settle in several states, and this is the lowest that a search found in this cell."]}}